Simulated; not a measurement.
{"property": "binding of a point defect to a dislocation", "host": "GaP", "host_structure": "zinc-blende", "dislocation": "30° Shockley partial", "burgers_vector": "1/6⟨112⟩, 2.23 Å long", "line": "⟨110⟩", "glide_plane": "{111}", "core": "P core", "form": "glide set, with its core atoms paired along the line", "defect": "Bi in place of P", "series": ["Substitutes for P, and its vacancy, at the 30° Shockley partial (P core) in GaP, by defect", "Bi in place of P at the dislocations of GaP, by dislocation"], "definition": "The defect's energy in the perfect crystal less that at its best place found at the core, each over the same cell without it, so that a positive value means attraction. The defect is defined by the atoms added and removed, and may take any shape. The main value has the Fermi level at the middle of each method's own gap, and on each side the charge that HSE06 makes stable there, among those found. The cores' own bands keep their filling.", "cell": "A periodic cell of 576 atoms, 15.4 Å long along the line, has two straight dislocations of opposite sign, joined by a ribbon of intrinsic stacking fault. Each lies 19 Å from the nearest other, and the cell was strained to cancel its mean stress, except along the line. The two cores are chemically unlike, and can carry opposite charges, which shifts each one's electrostatic potential. One dislocation takes the defect.", "method": "Plane-wave PAW DFT in our DFT code, at 0 K, with no vibrations or spin–orbit coupling. Every run has a cutoff of 330 eV (the middle of its fade, and below the program's default for many elements) and Gaussian smearing of 0.01 eV. r²SCAN relaxed the structures, at its own lattice. The values in HSE06 and a dielectric-dependent r²SCAN hybrid (10.7% exact exchange, which is 1/ε∞ in r²SCAN) are single points on those. Each supercell's energy follows our DFT code's search for lower electronic states, magnetic ones included. The reference is a perfect supercell of 576 atoms with the same length along the line. Forces are under 0.02 eV/Å, at the k-point (¼, ¼, ¼). Charged cells have Kumagai and Oba's correction, with r²SCAN's static permittivity (a mean of 11.4), and the two cells are aligned by the potential at the atoms farthest from the cores. A charge counts only where our own test finds its carriers bound to the defect, and not spread through the cell or along a core. A carrier that only a hybrid's own relaxation would trap is missed.", "search": "At the core the learned potential PET-MAD made 62 relaxations, from unlike sites and from random leaps. At each charge of the main search another learned potential relaxed 41 starts. DFT relaxed 17 structures: the lowest of those and some sites picked for their strain or bonding, and at other charges its own lowest and some with a bond opened. The perfect crystal was searched likewise, with 3 in DFT.", "known_errors": "This kind of calculation missed its small check against measurements. In Si, r²SCAN binds neutral O 44% and neutral B 90% more strongly than measured, and neutral Au 53% more weakly, though measurements average over sites. A weaker check of sites, mostly against images of nitride alloys, passed with 9 of 10: in eight cases in GaN, AlN and diamond (four from one experiment) r²SCAN puts the solute on the observed side of the core, as its size alone would, and in GaN it picks the dislocation that gathers more Al, but not the one that gathers more Mg. Binding energies in other hosts, and the charge levels, are unchecked. In 15 repeats, a cell with 1.8 times the atoms changed r²SCAN's binding by 0.025 eV (3%) on average, and by up to 0.08 eV (20%) for a charged dopant in GaAs. In 5, a longer line changed it by 0.016 eV (1%) on average. In 29 random cases, two searches from different seeds, one twice as wide and neither with exchanges of atoms, gave main values within 0.05 eV in 25. For a vacancy and an interstitial in SiC they differed by 0.6 and 0.7 eV (19 and 66%). In 6 cases the energy at some charge differed by over 0.1 eV, so the other charges and the levels are less sure. On 67 bindings in 14 semiconductors, r²SCAN in VASP differed by 0.024 eV (2%) on average, and at most by 0.18 eV (43%), for Cu in InP. That leaves out five in which VASP ended in another spin state, and those in which it gave no value. In 58 tests of r²SCAN, PBEsol and RPBE on small cells, these settings gave forces within 0.5% of those at 600 eV with the default cores.", "charge": {"at_the_core": 0, "in_the_perfect_crystal": 0}, "binding_energy_eV": {"r²SCAN": 0.45, "HSE06": 0.42, "dielectric-dependent r²SCAN hybrid": 0.44}, "by_charge": {"+2": {"r²SCAN at the core": "changes the other dislocation's bonds, probably by passing carriers to it", "r²SCAN in the perfect crystal": "leaves holes in a band"}, "0": {"r²SCAN at the core": "3 Ga + 1 P at 2.59–2.68 Å, 0.0 μB", "r²SCAN in the perfect crystal": "4 Ga at 2.60–2.61 Å, 0.0 μB", "binding_eV": {"r²SCAN": 0.45, "HSE06": 0.42}}, "−1": {"r²SCAN at the core": "3 Ga + 1 P at 2.60–2.70 Å, 1.0 μB", "r²SCAN in the perfect crystal": "not calculated"}, "−2": {"r²SCAN at the core": "3 Ga + 1 P at 2.60–2.76 Å, 0.0 μB", "r²SCAN in the perfect crystal": "leaves electrons in a band"}}, "charge_levels": {"about": "Transitions between the charges that count, in eV above the perfect crystal's valence edge, so with no shallow, hydrogen-like ones. HSE06 has only the charges that r²SCAN makes stable, or nearly so, in or near its gap, at the core or in the crystal. The core's are given only within the window in which the clean core stays neutral, as judged by the clean array's bands and by opening a bond to trap two carriers.", "r²SCAN": {"crystal's_gap": 1.85, "in_the_perfect_crystal": "none found", "window": [0.29, 1.0], "at_the_core": {"0/−2": 0.92}, "binding_eV_with_the_Fermi_level_at_the_window's_ends": [0.45]}, "HSE06": {"crystal's_gap": 2.23, "in_the_perfect_crystal": "none found", "window": [0.36, 1.34], "at_the_core": {"0/−2": 1.25}, "binding_eV_with_the_Fermi_level_at_the_window's_ends": [0.42]}}, "by_place": {"about": "r²SCAN's binding at each unlike place that it relaxed, with the charge 0 there and in the perfect crystal.", "columns": ["x from the core's middle (Å)", "y", "the clean site's volume (% over the crystal's)", "nearest atoms", "binding (eV)"], "rows": [[-0.2, -0.7, 0.5, "3 Ga + 1 P at 2.59–2.68 Å", 0.45], [-0.2, -0.7, 1.3, "3 Ga + 1 P at 2.59–2.67 Å", 0.45], [-1.8, 2.5, 6.4, "4 Ga at 2.63–2.66 Å", 0.45], [9.4, 8.8, 0.0, "4 Ga at 2.61 Å", 0.01, "between the dislocations"], [1.0, -4.0, -5.2, "4 Ga at 2.56–2.60 Å", -0.44]]}, "structures_in_r²SCAN": {"about": "Of the main states. Atoms are given in Å from the guest, with z along the line, and at the core y normal to {111}. The crystal's nearest neighbours are 2.36 Å apart. A Löwdin charge depends on its basis, and suits only a comparison of the two places.", "clean_core": {"period_ang": 7.71, "in_7.71_ang_of_line": {"rings_of_3_4_5_or_7_atoms": {"5": 3}, "atoms_without_their_four_usual_neighbours": {"P bonded to 3 Ga and 1 P": 2}}, "shortest_and_longest_bonds_ang": {"Ga–P": [2.31, 2.46], "P–P": [2.26, 2.26]}, "least_and_greatest_bond_angle_deg": [90, 126]}, "at_the_core": {"ang_from_the_core's_middle": 0.8, "side": "the extra half-plane's (compressed)", "clean_site's_Voronoi_volume_percent_over_the_crystal's": 0.5, "clean_site's_neighbours": {"Ga": 3, "P": 1}, "electron's_potential_energy_at_the_clean_site_over_the_far_atoms'_eV": -0.71, "nearest_atoms": "3 Ga + 1 P at 2.59–2.68 Å", "ang_off_its_site": 0.21, "host_atoms_that_moved_over_0.3_bonds": 0, "Lowdin_charge_e": 0.35, "moment_added_to_the_cell_muB": 0.0, "atoms": ["Bi 0.00 0.00 0.00", "Ga -2.34 1.10 -0.18", "Ga 0.04 -2.58 -0.56", "Ga 2.28 1.02 -0.93", "P 0.07 -0.05 2.68", "P 3.36 0.13 0.99", "P 1.22 -3.22 1.33", "P -3.26 0.14 1.73", "Ga 2.17 0.92 2.87", "P -3.03 0.14 -2.24", "P -1.72 3.36 0.15", "P -2.21 -3.13 -0.42", "Ga 0.06 -2.35 3.19", "P 1.87 3.30 -1.38", "Ga 0.63 4.00 0.48", "Ga -1.92 0.95 3.55", "P 1.13 -3.05 -2.59", "Ga 3.36 -2.25 1.11", "Ga -3.26 -2.24 1.53"]}, "in_the_perfect_crystal": {"nearest_atoms": "4 Ga at 2.60–2.61 Å", "ang_off_its_site": 0.0, "host_atoms_that_moved_over_0.3_bonds": 0, "Lowdin_charge_e": 0.19, "moment_added_to_the_cell_muB": 0.0, "relaxation_volume_from_the_cell's_pressure_ang3": 18.2, "atoms": ["Bi 0.00 0.00 0.00", "Ga -1.23 0.87 -2.12", "Ga -1.23 0.87 2.12", "Ga 2.46 0.87 0.00", "Ga 0.00 -2.61 0.00", "P 0.00 0.00 3.91", "P 0.00 0.00 -3.91", "P 1.13 -3.21 1.96", "P 1.13 -3.21 -1.96", "P 3.40 0.00 1.96", "P 3.40 0.00 -1.96", "P -2.27 -3.21 0.00", "P 2.27 3.21 0.00", "P -1.14 3.21 -1.96", "P -1.14 3.21 1.96", "P -3.40 0.00 1.96", "P -3.40 0.00 -1.96"]}}, "run_times": ["r²SCAN relaxation of the host alone in the dipole's cell, with a search for lower electronic states, in our DFT code (576 atoms): 46 s on one H200.", "a search of a defect's sites and shapes, with the learned potential PET-MAD, 2 runs (576 atoms): 163 to 191 s each on 16 vCPUs (AMD EPYC).", "r²SCAN relaxation of the defect in the dipole's cell, with a search for lower electronic states, in our DFT code, 17 runs (576 atoms): 43 to 135 s each on one H100.", "relaxations with a learned potential, and not DFT, 7 runs (576 atoms): 3 to 7 s each on one shared H100.", "r²SCAN relaxation of the host after the guest has left, in the dipole's cell, with a search for lower electronic states, in our DFT code, 2 runs (576 atoms): 61 to 68 s each on one H100.", "HSE06 single point of the defect in the dipole's cell, with a search for lower electronic states, in our DFT code, 3 runs (576 atoms): 88 to 96 s each on one H100.", "HSE06 single point of the host alone in the dipole's cell, with a search for lower electronic states, in our DFT code (576 atoms): 86 s on one H100.", "r²SCAN relaxation of carriers that the clean core traps, in the dipole's cell, with a search for lower electronic states, in our DFT code, 2 runs (576 atoms): 45 to 58 s each on one H200.", "HSE06 single point of carriers that the clean core traps, in the dipole's cell, with a search for lower electronic states, in our DFT code (576 atoms): 82 s on one H200.", "dielectric-dependent r²SCAN hybrid single point of the defect in the dipole's cell, with a search for lower electronic states, in our DFT code (576 atoms): 119 s on one H100.", "dielectric-dependent r²SCAN hybrid single point of the host alone in the dipole's cell, with a search for lower electronic states, in our DFT code (576 atoms): 116 s on one H200.", "r²SCAN relaxation of the host alone in the perfect supercell, with a search for lower electronic states, in our DFT code (576 atoms): 35 s on one H200.", "r²SCAN relaxation of the defect in the perfect supercell, with a search for lower electronic states, in our DFT code, 3 runs (576 atoms): 42 to 66 s each on one H100.", "HSE06 single point of the defect in the perfect supercell, with a search for lower electronic states, in our DFT code (576 atoms): 90 s on one H100.", "HSE06 single point of the host alone in the perfect supercell, with a search for lower electronic states, in our DFT code (576 atoms): 79 s on one H200.", "dielectric-dependent r²SCAN hybrid single point of the defect in the perfect supercell, with a search for lower electronic states, in our DFT code (576 atoms): 123 s on one H100.", "dielectric-dependent r²SCAN hybrid single point of the host alone in the perfect supercell, with a search for lower electronic states, in our DFT code (576 atoms): 112 s on one H200."]}